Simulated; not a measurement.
{"formula": "MgFeB14", "space_group": "Imma", "property": "relaxed structure and formation energy", "method": {"name": "r²SCAN", "program": "dft", "known_error": "On alloys and other crystals with few anions or none in our tests, it missed measured formation enthalpies by 0.05 eV per atom and volumes by 1.5% on average. Its competing phases and elements may have used any of our builds. Put on one zero, their energies agreed within 0.13 meV per atom in nine of ten, but about one magnetic run in fifty ended in another state."}, "notes": ["A learned potential took the relaxation's first steps, and DFT finished it. No distortion of lower symmetry was looked for, except any that an order of spins or orbitals brings, so the crystal may be unstable against one.", "The hull is built from a list of measured and predicted phases of these elements, in the same method. Most of those were relaxed by a learned potential and then loosely by DFT, which in a few left the potential's cell as it was.", "In our tests the cohesive energies of 22 transition metals missed by 0.4 eV per atom on average, and a compound carries its elements' errors in proportion.", "A label such as B1 counts that element's sites, in the structure's order.", "The formation energy is relative to hcp Mg, ferromagnetic bcc Fe and α-rhombohedral B.", "Our list of phases has no other structure of this formula, so none was compared.", "r²SCAN puts the magnetic metals Cr, Fe and Co too low in energy beside many of their compounds, so one that has been made can seem unstable, most of all where that element is among its competing phases. In our tests, the formation energies of CoSb, Co₂P, Zr₂Co, HfCo₂, FeGe, FeSi and Cr₃Si lay about 0.1 to 0.2 eV per atom above measured ones, but those of Pt's alloys with Cr or Fe (CrPt₃, FePt, FePt₃ and Fe₃Pt) lay about as far below.", "A non-collinear magnetic order, of which none was calculated, may be lower.", "Its gap is called direct or indirect in the zone of the magnetic cell, which is twice as large as the crystal's primitive cell and folds its bands.", "In an intermetallic compound, boride, carbide or silicide of a transition metal, the gap in r²SCAN can be too wide as well as too narrow.", "r²SCAN can choose the wrong magnetic order, or give one to a crystal that really has none."], "structure": {"cell": {"a": 5.897, "b": 10.314, "c": 8.129}, "sites": [["Mg", "4e", 0, 0.25, 0.6406], ["Fe", "4c", 0.25, 0.25, 0.25], ["B", "8h", 0, 0.0871, 0.172], ["B", "8h", 0, 0.1448, 0.3804], ["B", "8h", 0, 0.1668, 0.9688], ["B", "16j", 0.1575, 0.0623, 0.8363], ["B", "16j", 0.2466, 0.0804, 0.0446]], "relaxed_in": "r²SCAN", "before_relaxation": {"source": "a calculated one from the Alexandria database", "space_group": "Imma", "cell": {"a": 5.868, "b": 10.162, "c": 8.142}, "sites": [["Mg", "4e", 0, 0.25, 0.6558], ["Fe", "4c", 0.25, 0.25, 0.25], ["B", "8h", 0, 0.0927, 0.1712], ["B", "8h", 0, 0.1544, 0.3868], ["B", "8h", 0, 0.1666, 0.9645], ["B", "16j", 0.1592, 0.0607, 0.836], ["B", "16j", 0.2469, 0.0834, 0.0461]]}}, "values": {"formation_energy_eV_per_atom": -0.078, "energy_above_hull_meV_per_atom": 40, "cohesive_energy_eV_per_atom": 5.89, "band_gap_eV": 0.41, "gap_is_direct": false, "least_direct_gap_eV": 0.42, "density_g_per_cm3": 3.11, "volume_Å3_per_atom": 7.73, "magnetic_order": "antiferromagnetic", "kind_of_order_is_decided_in_this_method": true, "net_moment_μB_per_formula_unit": 0.0, "dimensions_of_bonding": 3, "is_polar": false, "nearest_neighbours_Å": {"B–B": 1.72, "Fe–B": 2.12, "Mg–B": 2.38}, "neighbours": {"Mg": "16 B (2 at 2.38 and 14 at 2.67 to 2.80 Å, the nearest two 54° apart) [4 more B at 3.20 Å]", "Fe": "12 B (4 at 2.12, 4 at 2.32 and 4 at 2.42 Å) [4 more B at 2.85 Å]", "B1": "6 B (2 at 1.79, 3 at 1.80 and 1 at 1.85 Å) and 2 Fe at 2.32 Å", "B2": "3 B (2 at 1.74 and 1 at 1.80 Å), 2 Fe at 2.12 Å and 1 Mg at 2.38 Å", "B3": "6 B at 1.72 to 1.85 Å and 1 Mg at 2.80 Å", "B4": "6 B at 1.78 to 1.86 Å and 2 Mg at 2.67 and 2.80 Å", "B5": "6 B at 1.74 to 1.84 Å, 1 Fe at 2.42 Å and 1 Mg at 2.75 Å"}, "shortest_distances_of_other_pairs_Å": {"Fe–Fe": 2.95, "Mg–Mg": 3.44, "Mg–Fe": 3.5}, "lowest_mixture_of_other_formulas": [{"formula": "Mg2B25", "space_group": "P-4n2", "share_of_atoms": 0.844, "formation_energy_eV_per_atom": -0.1, "structure_is_by_analogy": true}, {"formula": "FeB", "space_group": "Cmcm", "share_of_atoms": 0.125, "formation_energy_eV_per_atom": -0.265, "structure_is_from": "the Materials Project"}, {"formula": "B", "share_of_atoms": 0.031}], "energy_above_that_mixture_meV_per_atom": 40}, "run_times": {"relaxation_and_ground_state": ["The learned potential PET-OMat, first guess at the structure, which DFT may not use (32 atoms): 15 s on 4 vCPUs (Intel Xeon).", "r²SCAN single point (32 atoms, 45 k-points, spin-polarised): 15 s on 4 vCPUs (AMD EPYC).", "r²SCAN single point, 13 runs: from 7 s (32 atoms, 192 k-points, light settings) to 30 s (128 atoms, 48 k-points, spin-polarised, light settings) on 16 vCPUs (AMD EPYC), summing to 3.8 min.", "r²SCAN relaxation, 2 runs (spin-polarised): 15 s (64 atoms, 54 k-points, 6 steps) and 29 s (32 atoms, 192 k-points, 9 steps) on 16 vCPUs (AMD EPYC).", "r²SCAN single point with band energies, 3 runs (64 atoms, 90 k-points, spin-polarised): from 21 s (bands at 7 k-points) to 45 s (bands at 70 k-points) on 16 vCPUs (AMD EPYC), summing to 92 s.", "Together these used 99 vCPU-minutes."]}}